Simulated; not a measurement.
{"formula": "SrMgIrO6", "space_group": "P312", "property": "magnetic ground state among collinear orders", "method": {"name": "r²SCAN", "program": "The DFT code, and the DFT code for spin–orbit coupling, in r²SCAN's locally collinear form", "known_error": "On oxides and halides that come out as metals without a U in our tests, it told rightly whether a magnet has a net moment or is an antiferromagnet in 25 of 44, and gave moments to 32 of 38 that have no magnetic order. Its competing phases and elements may have used any of our builds. Put on one zero, their energies agreed within 0.13 meV per atom in nine of ten, but about one magnetic run in fifty ended in another state."}, "notes": ["The moments are spins alone, and a site's is that within a sphere whose radius is about 0.4 of its atom's shortest bond. That holds only a third to three quarters of a 4d or 5d ion's spin.", "The values with spin–orbit coupling rest on a further run, with no atom moved and the spins started along c. All the others leave it out.", "The polarisation is averaged over about 0.1 eV.", "Without a U, r²SCAN can turn an insulating oxide or halide with moments into a metal.", "The magnetic orders were compared without spin–orbit coupling, which is strong on Ir, and can change which is lowest.", "r²SCAN can give a metal moments that are too large, or that the real one lacks, and can choose the wrong order."], "caution": "Some of these results are doubtful; see the notes after them.", "values": {"magnetic_order": "ferromagnetic", "kind_of_order_is_decided_in_this_method": false, "net_moment_μB_per_formula_unit": 0.99, "magnetisation_T": 0.093, "site_moments_μB": {"Ir": 0.4, "O": 0.05}, "spin_polarisation_at_fermi_level_percent": 90, "with_spin_orbit": {"sizes_of_spin_moments_μB": {"Ir": 0.32}, "net_spin_moment_μB_per_formula_unit": 0.81}, "without_it_on_the_same_k_points": {"sizes_of_spin_moments_μB": {"Ir": 0.4}, "net_spin_moment_μB_per_formula_unit": 0.99}, "list_of_orders": [{"order": "parallel spins", "energy_meV_per_magnetic_atom": 0}, {"order": "spins opposed in none of the Ir–Ir pairs at 5.21 Å and all at 5.30 Å", "energy_meV_per_magnetic_atom": 1.0}, {"order": "spins opposed in 1/3 of the Ir–Ir pairs at 5.21 Å and all at 5.30 Å", "energy_meV_per_magnetic_atom": 10.7}, {"order": "spins opposed in 2/3 of the Ir–Ir pairs at 5.21 Å and all at 5.30 Å (0.2 μB on Ir)", "energy_meV_per_magnetic_atom": 30}]}, "structure": {"cell": {"a": 5.207, "c": 5.3}, "sites": [["Sr", "1a", 0, 0, 0], ["Mg", "1d", "1/3", "2/3", 0.5], ["Ir", "1f", "2/3", "1/3", 0.5], ["O", "6l", 0.387, 0.0261, 0.7005]], "relaxed_in": "r²SCAN", "starting_structure": "a calculated one from the Alexandria database"}, "ground_state": {"method": "r²SCAN", "program": "The DFT code, and the DFT code for spin–orbit coupling, in r²SCAN's locally collinear form", "energy_above_hull_meV_per_atom": 167}, "notes_on_the_results": {"notes": ["By their coarse meshes of k-points, the list's energies can be several meV off.", "The magnetic order is undecided, since the lowest states are too close to rank with confidence. One of them has opposed spins and no net moment, and the values are for another.", "This is the lowest state found from eight collinear starts. The list's distances and energies, per Ir, are from rougher runs with fewer k-points, on the structure relaxed from parallel spins. With the full k-points, and relaxed only where that promised a gain, the best other state lies 0.6 meV per Ir higher. The list leaves out further states, from +31 up.", "The Ir ions lie on a symmetry axis and, by a rough count from the net moment, may have their d level partly filled. Uniform strains that split it led to no clearly lower state, but no run started from a Jahn–Teller distortion that alternates from ion to ion. So r²SCAN could have missed a gap that needs such a distortion, or an order of the orbitals or charges.", "It isn't a half-metal: the minority spin has a gap of 0.83 eV, but the Fermi level lies 0.05 eV above it.", "Spin–orbit coupling takes the ground state's density of states at the Fermi level from 0.30 to 0.40 per eV per atom.", "The run with the coupling was started afresh, and also from larger moments. The starts ended within 0.1 meV per atom of each other, and the first is given.", "With spin–orbit coupling, Ir's spin density can point many ways within each atom, and r²SCAN has no unique form for that. The run with it takes the locally collinear form, which follows the spin's direction at each point. The gap and Ir's spin can depend strongly on that choice, and on the code. The projected form, which is the DFT code's default and takes only the spin along one axis, tends to give narrower gaps, and the multicollinear form wider ones. None is known to be the most accurate.", "The integral of the spin density's size, whatever its direction, is 0.88 μB per formula unit with the coupling and 1.04 without it."]}}